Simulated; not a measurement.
{"formula": "Cs2ThI6", "space_group": "Fm-3m", "property": "band gap", "method": {"name": "HSE06, without phonons or spin–orbit coupling, but for the values that name the coupling", "program": "dft", "known_error": "In our tests on 150 semiconductors to which it gave 1 to 4 eV, HSE06 missed the measured gap by 0.3 eV on average, and was up to about 1 eV too narrow in ionic ones."}, "notes": ["The change that spin–orbit coupling makes to the gap is from HSE06 made self-consistent with it.", "In our tests on 16 gaps under 4 eV, HSE06 with the coupling was 0.2 eV narrower than measured on average, and it can be 1 eV narrower in an ionic crystal."], "structure": {"cell": {"a": 11.944}, "sites": [["Cs", "8c", 0.25, 0.25, 0.25], ["Th", "4a", 0, 0, 0], ["I", "24e", 0.256, 0, 0]], "relaxed_in": "r²SCAN+rVV10", "starting_structure": "a calculated one from the Open Quantum Materials Database"}, "values": {"band_gap_eV": 3.83, "gap_type": "direct", "valence_top_at": "Γ", "conduction_bottom_at": "Γ", "least_direct_gap_eV": 3.83, "band_gap_with_spin_orbit_eV": 3.56, "least_direct_gap_with_spin_orbit_eV": 3.56}, "ground_state": {"method": "r²SCAN+rVV10", "program": "dft", "energy_above_hull_meV_per_atom": 0, "band_gap_eV": 3.42, "band_gap_with_spin_orbit_eV": 3.16, "magnetic_order": "none"}, "run_times": {"this_property": ["HSE06 single point with band energies (9 atoms, 16 k-points, bands at 2 k-points): 17 s on 16 vCPUs (Intel Xeon).", "HSE06 single point (9 atoms, 2×2×2 k-mesh): 5 s on 16 vCPUs (AMD EPYC).", "HSE06+SOC single point (9 atoms, 2×2×2 k-mesh): 23 s on 16 vCPUs (AMD EPYC).", "Together these used 12 vCPU-minutes."]}}